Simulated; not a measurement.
{"formula": "Cu2P2O7", "space_group": "C2/c", "property": "effective masses", "method": {"name": "r²SCAN without spin–orbit coupling or phonons, as the bare bands' conductivity masses, averaged over each edge's carriers at 300 K", "program": "The DFT code and BoltzTraP2 26.3.1", "known_error": "We have no test on magnets or on bands as narrow as its electrons' and holes', whose masses depend strongly on the functional, and whose real carriers often hop as small polarons."}, "notes": ["A carrier's mass is the harmonic mean over directions.", "The distance to the next band is the least at one k-point, among the states within 0.1 eV of the edge.", "The moments are held in their order, which a real crystal may have lost at 300 K. Another order, even of nearly the same energy, can halve or double a heavy mass.", "Values are capped at 50 mₑ. A heavier mass is only rough, and the interpolation's noise can make it far too light.", "The remaining notes are on the crystal's structure and ground state.", "r²SCAN can choose the wrong magnetic order, or give one to a crystal that really has none."], "caution": "Some of these results are doubtful; see the notes after them.", "values": {"electron_mass_mₑ": 10, "electron_masses_by_direction_mₑ": {"along b": 4.8, "at 26° from the normal to the ab plane": 13, "at 26° from a": "over 50"}, "electron_density_of_states_mass_mₑ": 18, "effective_density_of_conduction_states_at_300_K_per_cm3": 1.9e+21, "distance_to_the_next_conduction_band_of_its_spin_eV": 0.0, "hole_mass_mₑ": 13, "hole_masses_by_direction_mₑ": {"at 4° from a": 5.4, "at 4° from the normal to the ab plane": 36, "along b": 48}, "hole_density_of_states_mass_mₑ": 13, "effective_density_of_valence_states_at_300_K_per_cm3": 1.2e+21, "distance_to_the_next_valence_band_of_its_spin_eV": 0.0}, "structure": {"cell": {"a": 7.034, "b": 8.111, "c": 9.225, "beta": 110.72}, "sites": [["Cu", "8f", 0.0244, 0.1867, 0.4915], ["P", "8f", 0.1925, 0.4887, 0.7067], ["O", "4e", 0, 0.5599, 0.25], ["O", "8f", 0.1277, 0.0009, 0.137], ["O", "8f", 0.164, 0.3509, 0.121], ["O", "8f", 0.2229, 0.3432, 0.6134]], "relaxed_in": "r²SCAN", "starting_structure": "a measured one from the Crystallography Open Database"}, "ground_state": {"method": "r²SCAN", "program": "dft", "energy_above_hull_meV_per_atom": 0, "magnetic_order": "antiferromagnetic"}, "notes_on_the_results": {"notes": ["Electrons: 4.83 mₑ along b, 12.9 at 26° from the normal to the ab plane and 140 at 26° from a, with a harmonic mean of 10.3. Their density-of-states mass, with all bands and valleys, is 17.9 mₑ. At the edge's own wavevector, the next band of its spin lies 0.01 eV higher. Among the states within 0.1 eV of the edge, that vertical distance falls to zero.", "The gap of these bands, 1.61 eV, is well under HSE06's, 4.33, but HSE06 can overstate the gaps of such compounds, so either may be the nearer.", "The magnetic cell is twice as large as the crystal's primitive cell. That folds the bands, so the next band can be the same one, brought from another wavevector.", "The remaining notes are on the crystal's structure and ground state.", "Without a U, the gap in r²SCAN of a compound with moments on an open d shell can be several times too narrow."]}, "run_times": {"this_property": ["r²SCAN single point with band energies, 9 runs (44 atoms, 90 k-points, spin-polarised): from 28 s (bands at 1 k-point) to 1.8 min (bands at 160 k-points) on 16 vCPUs (AMD EPYC), summing to 13 min.", "BoltzTraP2, band interpolation and Boltzmann transport (44 atoms, 24 bands, 350 irreducible k-points): 6 s on 4 vCPUs (AMD EPYC).", "Together these used 3.4 vCPU-hours."]}}